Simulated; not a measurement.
{"formula": "Mg2ZnSb2", "space_group": "P3m1", "property": "piezoelectric response", "method": {"name": "r²SCAN, from the Berry phases and stresses of strained cells, the Born charges and the vibrations at Γ, at 0 K", "program": "dft", "known_error": "In our tests of r²SCAN on three crystals like wurtzite, d₃₃ was 2 to 20% from the measured one, and a soft crystal's coefficients, or those whose electrons' and atoms' parts largely cancel, can be much further off."}, "notes": ["The coefficients are the independent ones of one domain, in Voigt's notation, with x along a and y in the plane of a and b. e is for a held strain, and d for a free crystal. Both change sign in the inverted crystal.", "The remaining notes are on the crystal's structure and ground state.", "With spin–orbit coupling a gap in r²SCAN is usually too narrow, so it needn't be nearer the real one than the gap without."], "caution": "Some of these results are doubtful; see the notes after them.", "structure": {"cell": {"a": 4.437, "c": 7.246}, "sites": [["Mg", "1a", 0, 0, 0], ["Mg", "1b", "1/3", "2/3", 0.3668], ["Zn", "1c", "2/3", "1/3", 0.7526], ["Sb", "1a", 0, 0, 0.6124], ["Sb", "1c", "2/3", "1/3", 0.1493]], "relaxed_in": "r²SCAN", "starting_structure": "a calculated one from the Materials Project"}, "values": {"largest_longitudinal_e_C_per_m2": 1.52, "largest_longitudinal_d_pC_per_N": 33.0, "largest_shear_d_pC_per_N": 72.0, "size_of_hydrostatic_d_pC_per_N": 8.8, "largest_longitudinal_g_mV_m_per_N": 94.5, "largest_thickness_coupling_k2_percent": 8.2, "largest_shear_thickness_coupling_k2_percent": 16.6, "largest_clamped_film_e31f_C_per_m2": 0.95, "largest_harvesting_figure_GPa": 2.7, "e_C_per_m2": {"e15": -0.87, "e22": 0.06, "e31": 0.26, "e33": -1.52}, "d_pC_per_N": {"d15": -70.8, "d22": 6.7, "d31": 5.9, "d33": -20.5}, "elastic_constants_GPa": {"C11": 92.3, "C12": 37.3, "C13": 24.1, "C33": 87.8, "C44": 13.2, "C14": -4.4}}, "ground_state": {"method": "r²SCAN", "program": "dft", "energy_above_hull_meV_per_atom": 19, "magnetic_order": "none"}, "notes_on_the_results": {"notes": ["The longitudinal e is largest in size along c, at −1.52 C/m². Of that, −0.39 comes from the electrons with the atoms held, and −1.13 from the atoms' shifts, to which the vibration at 173 cm⁻¹ (83% Mg and 12% Zn, by kinetic energy) gives −0.67.", "A plate's most nearly longitudinal thickness vibration has a coupling k² of up to 8.2%, with the plate's normal along c. Along it, the static permittivity with the cell held is 33.1, and the stiffness against stretching is 88 GPa. A shear thickness vibration's k² is up to 16.6%, with the normal along a. Its motion is along (x, y, z) = (0.00, 0.30, 0.95), with an e of 0.85 C/m² in size and a stiffness at zero field of 12.0 GPa. The static permittivity along that normal is 34.2.", "In a film that its substrate holds in the plane, the transverse coefficient e₃₁,f, which is the charge on its faces for a stretch in the plane, is up to 0.95 C/m² in size, with the film's normal along (x, y, z) = (0.34, 0.82, 0.46). With that normal, e₃₁,f is +0.95 C/m² for a stretch along (x, y, z) = (−0.10, −0.46, 0.89), against +0.32 for one across that. Of the +0.95, −0.03 comes from the electrons with the atoms held, and +0.98 from the atoms' shifts, to which the vibration at 131 cm⁻¹ (46% Zn, 29% Mg and 25% Sb, by kinetic energy) gives +1.05. The harvesting figure e₃₁,f²/ε is up to 2.7 GPa, with the normal along (x, y, z) = (0.33, 0.81, 0.48), where the film's relative permittivity is 38.1.", "In size, the largest longitudinal d is 33.0 pC/N, along (x, y, z) = (0.00, −0.77, 0.64). The largest voltage coefficient g of a plate with electrodes on its faces, which is d over the free crystal's permittivity, both along its normal, is 94.5 mV m/N, along (x, y, z) = (0.00, −0.74, 0.67). The largest shear coefficient of any cut is 72.0 pC/N in size, with the field along a, and the shear in a plane that contains the field. The hydrostatic coefficient, which is the polarisation that an equal pressure on all sides gives, is 8.8 pC/N in size. For a field along the polar axis, in whichever sense gives the larger result, the least of the three principal strain coefficients is −5.9 pC/N.", "Spin–orbit coupling closes the gap in r²SCAN, so these values, which leave it out, may be far off.", "The remaining notes are on the crystal's structure and ground state.", "Learned potentials relaxed some other structures of this formula and put them higher, and DFT didn't calculate them, so one may still be lower.", "In r²SCAN, a gap as narrow as this crystal's is often half the real one, or less."]}, "run_times": {"this_property": ["r²SCAN DFPT Γ-point phonons, permittivity and Born charges with their ground state (5 atoms, 240 k-points, 735-point k-mesh for the density and further k-points of its own for the field's response): 59 s on 16 vCPUs (AMD EPYC).", "r²SCAN single point with Berry-phase polarisation, 5 runs (5 atoms, 320 k-points): 11 to 20 s each on 4 vCPUs (AMD EPYC), summing to 83 s.", "Together these used 21 vCPU-minutes."]}}